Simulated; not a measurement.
{"formula": "Dy4B6O15", "space_group": "C2/c", "property": "elastic stiffness", "method": {"name": "r²SCAN, from the stresses under strains of about 1% with the atoms relaxed, at 0 K", "program": "our DFT code", "known_error": "In our tests of r²SCAN on semiconductors and insulators without moments, the bulk modulus was typically 6% from the measured one (167 crystals), and the shear modulus 4%, mostly too high (57)."}, "notes": ["The constants are the independent ones, in Voigt's notation, with x along a and y in the plane of a and b.", "The first three moduli are a polycrystal's, as Hill's means of Reuss's and Voigt's bounds, and they give the sound speeds and the Debye temperature. The hydrostatic bulk modulus is a single crystal's, in the limit of zero pressure. The minimum conductivity is Cahill's estimate of what vibrations alone would carry in the same solid fully disordered, at high temperature, and isn't the crystal's.", "An elastically stable crystal can still have unstable vibrations.", "With 4f held in the core, any softening from those electrons' order or their response to a strain is left out. In our tests on 19 such crystals of trivalent lanthanides, eight of them elements, the bulk modulus was typically 4% from the measured one.", "The remaining notes are on the crystal's structure and ground state.", "The measured crystal that matches it was made under high pressure, and may be only metastable at normal pressure.", "Dy is calculated as trivalent, with its 4f electrons held in the core, so their moment and levels are left out. Its PAW file is pslibrary's, regenerated with an added f projector that was set by agreement with VASP.", "The gap in r²SCAN is usually too narrow, but the 4f levels that are left out, above all Pr's and Tb's, can really lie inside a wide gap, and make the real one narrower still."], "values": {"bulk_modulus_GPa": 172, "shear_modulus_GPa": 89.7, "young_modulus_GPa": 229, "poisson_ratio": 0.28, "elastically_stable": true, "elastic_constants_GPa": {"C11": 317, "C12": 103, "C13": 124, "C22": 321, "C23": 113, "C33": 245, "C44": 99.2, "C55": 86.2, "C66": 98.0, "C15": -5.2, "C25": 14.3, "C35": -18.9, "C46": 27.7}, "density_g_per_cm3": 6.69, "hydrostatic_bulk_modulus_GPa": 171, "bulk_modulus_bounds_GPa": [171, 173], "shear_modulus_bounds_GPa": [86.6, 92.9], "universal_anisotropy_index": 0.38, "bulk_over_shear_modulus": 1.92, "young_moduli_along_x_y_z_GPa": [247, 255, 173], "linear_compressibilities_along_x_y_z_per_TPa": [1.63, 1.69, 2.51], "longitudinal_sound_speed_km_per_s": 6.61, "transverse_sound_speed_km_per_s": 3.66, "mean_sound_speed_km_per_s": 4.08, "debye_temperature_K": 574, "minimum_lattice_thermal_conductivity_W_per_m_K": 1.7}, "structure": {"cell": {"a": 11.663, "b": 4.363, "c": 18.766, "beta": 96.63}, "sites": [["Dy", "8f", 0.1335, 0.203, 0.0991], ["Dy", "8f", 0.137, 0.2127, 0.3039], ["B", "8f", 0.0676, 0.2712, 0.6945], ["B", "8f", 0.0968, 0.2948, 0.9126], ["B", "8f", 0.1693, 0.1906, 0.4745], ["O", "4e", 0, 0.8678, 0.25], ["O", "8f", 0.0139, 0.1757, 0.6213], ["O", "8f", 0.0647, 0.4025, 0.197], ["O", "8f", 0.0846, 0.3729, 0.4302], ["O", "8f", 0.1282, 0.121, 0.9788], ["O", "8f", 0.1809, 0.1319, 0.7037], ["O", "8f", 0.1797, 0.2623, 0.8611], ["O", "8f", 0.2095, 0.2957, 0.5496]], "relaxed_in": "r²SCAN", "starting_structure": "a measured one from the Crystallography Open Database"}, "ground_state": {"method": "r²SCAN", "program": "our DFT code", "energy_above_hull_meV_per_atom": 30, "magnetic_order_without_4f_moments": "none"}, "run_times": {"this_property": ["Our DFT code, r²SCAN relaxation in a fixed cell for the elastic constants, 9 runs (50 atoms, 40 k-points): from 30 s (3 steps) to 4.1 min (7 steps) on 16 vCPUs (Intel Xeon), summing to 13 min."]}}